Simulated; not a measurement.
{"property": "capture of carriers at a defect's level", "host": "α-quartz SiO₂", "formula": "SiO2", "space_group": "P3_221", "defect": "Sn on a site of Si next to an interstitial Na", "symbol": "Sn_Si–Na_i", "level": "(0/-1)", "series": ["Capture at the levels of Sn_Si–Na_i in α-quartz SiO₂", "Capture at the (0/-1) level of Sn_Si in α-quartz SiO₂, alone and with a neighbouring defect", "Capture at the (0/-1) level of Na_i in α-quartz SiO₂, alone and with a neighbouring defect"], "method": "Every value is calculated by DFT, and not measured, in our plane-wave PAW DFT code. Each is under its method's name: the screened hybrid HSE06; DD-r²SCAN, which is r²SCAN with a share of 1/ε∞ = 0.417 of unscreened exact exchange; the middle-range hybrid HISS; or plain r²SCAN, whose gap is too narrow. The cell has 144 sites, on r²SCAN's lattice, with one mean-value k-point and smooth cutoffs centred on 510 eV (HSE06 and HISS) and 540 eV (DD-r²SCAN and r²SCAN). Each charge's start came from a search of many sites, shapes and spins in r²SCAN and HSE06, on an earlier build. HSE06 relaxed those starts. To find two states that a downhill path joins, one charge's structure is then given the other charge and relaxed. Each method relaxed both states at those spins, and followed each along the line through the minima, with closed shells kept unpolarised. Lower electronic states were searched for at both minima's structures, and not at the other points. The points take a looser SCF tolerance than the default, which moved a test's energy by under 0.2 meV. Where the carrier leaves its orbital on the defect, the difference of the two curves is extended as a straight line. Levels have Kumagai and Oba's correction (Phys. Rev. B 89, 195205), and count from that method's own band edges. The ions beyond the cell are added, as a second vibration that a point charge displaces, to the relaxation energies, Huang–Rhys factors, light, barriers and cross-sections. Cross-sections follow Alkauskas, Yan and Van de Walle (Phys. Rev. B 90, 075202), on each method's anharmonic curves. All take HSE06's electron–phonon coupling with the bands within 26 meV of the edge, uncorrected for the cell's charge, and a point charge's Sommerfeld factor at HSE06's harmonic mean mass. That analysis is by our own code. There is no spin–orbit coupling, dispersion term, vibrational entropy or narrowing of the gap by vibrations.", "lab_check": {"result": "This kind missed most of the marks that were set before it was compared with measurements. Only its levels passed. The figures are HSE06's, mostly for Si, Ge and GaN, and no gate oxide or silicon nitride was checked.", "levels": "Passed in HSE06 and DD-r²SCAN, and missed in the other two. 55 of 57 were found, and missed by 0.13 eV on average (10% of the gap), and by up to 0.67. DD-r²SCAN's missed by 0.13, HISS's by 0.18 and r²SCAN's by 0.28. Differences within a host missed by 0.14 eV, which is 90% of their mean size, though those over 0.2 eV had the right sign in 93% of pairs. The only three in oxides (Ga₂O₃ and ZnO) were all about 0.4 eV too shallow (34 to 71% of their depth). HSE06's gaps of GaN and AlN are 8% too narrow, and the other hybrids' 5 to 16% too wide. Oxides' gaps may be further off.", "relaxation_energies": "Missed. 20 were too large by 0.17 eV on average (53% of the measured mean), as an offset and not a factor, and the other hybrids' were larger still. In GaN about 0.07 eV of that comes from how the measured ones are defined. Changes within a host were good to 28%, and those over 0.1 eV had the right sign in 96% of pairs. Ten phonon energies were 37% too low, largely as they leave out the ions beyond the cell.", "light": "Missed. All 16 energies were too low, by 0.45 eV on average (17%; DD-r²SCAN's missed by 12% and HISS's by 11%) and by up to 1.3 in ZnO, though changes over 0.2 eV within a host all had the right sign. Ten widths in GaN were within 11% on average, but their order was unreliable.", "cross_sections": "Missed badly. 30 of 44 got a value. The 16 that release under three times their relaxation energy were off by a median factor of 10, and by up to 10⁵. The other 14 were off by a median factor of about 6,000, and by up to 10¹⁰ or more, nearly all too low, as were all 7 at attractive centres.", "barriers": "Missed. The cross-sections' own had a value for only 11, which missed by 0.02 eV on average, or as much as their size. Of the 16 classical barriers on the curves, 8 were under 0.1 eV, and the rest were 0.12 to 2.3 eV. So a high barrier or a small cross-section here doesn't show that the real capture is slow."}, "known_error": "A random sample, of 69 levels of 25 defects, was repeated in HSE06 in a cell about twice as large, at one k-point. In gaps over 2 eV the levels moved by 0.3% of the gap on average, the relaxation energies by 1.5% of their mean and the barriers by 5% of theirs. In narrower gaps those were 1.3%, 7% and 27%, the last mostly in a few cases. Cross-sections typically moved under twofold, but at worst by over 10⁵ (in Ge). By the later, fuller set of those repeats, about one in nine distances between the minima, and one in seven Huang–Rhys factors, moved by 10% or more. Searching 26 crossings in all coordinates changed their barriers by about 20% of their mean, and lowered 5 by over 0.1 eV. In a small cell, VASP's HSE06 repeated 172 sums of the two relaxation energies to 0.3% of their mean in the wider gaps, and to 0.5% in the narrower. In one more it ended in another electronic state, and was 55% higher. A barrier that rests on an extended curve is rough. Searching 61 defects again, with three times the random moves, found a lower state at 7 of their 183 stable charges (4%).", "definitions": "Q is the mass-weighted distance along the straight line from the higher charge's minimum (x = 0) to the lower's (x = 1). A charge's relaxation energy is its energy at the other's structure above its own minimum. Its phonon energy is from the cell's curvature along Q about that minimum, and its Huang–Rhys factor counts the phonons in its relaxation. A barrier on the curves is the least classical energy at which the two states meet, with the carrier at its band's edge. Tunnelling or a crossing off the line can make a real activation energy far lower, and a repulsive centre's field adds to it. Marcus's is (released − λ)²/4λ, for the mean relaxation energy λ, where the two are within twofold. A capture is inverted if it releases more than the final charge's relaxation energy. Light's energies are vertical ones, between the level and that band's edge. They're given where they lie in the gap and both charges keep the carrier on the defect, and don't show that it glows. A width is at half height, for a Gaussian. It takes one vibration along the line for all those in the cell, and so is narrower than they would give wherever soft and stiff ones both take part. A cross-section is for direct capture by many phonons alone, into one final structure, and is the coefficient over √(3kT/m), with the density-of-states mass. It leaves out capture through excited or hydrogen-like states, other vibrations, Auger capture and light, so a real one can be far larger. The carrier is taken to be in its band, though many oxides trap holes by themselves. A host's atom between the sites, with an empty site beside it, has sometimes just swung aside by about 1 Å, with its bonds whole. A small v is a vacancy.", "notes_with_values_in_HSE06_unless_they_name_another_method": ["Some of these results are doubtful; see the notes after them."], "band_gap_eV": {"HSE06": 7.82, "DD-r²SCAN": 10.58, "HISS": 8.97, "r²SCAN": 6.61}, "level_above_valence_band_eV": {"HSE06": 4.94, "DD-r²SCAN": 6.88, "HISS": 5.78, "r²SCAN": 4.14}, "distance_between_the_minima_u½Å": {"HSE06": 6.02, "DD-r²SCAN": 6.0, "HISS": 6.06, "r²SCAN": 5.89}, "longest_move_of_an_atom_Å": {"HSE06": 0.85, "DD-r²SCAN": 0.86, "HISS": 0.86, "r²SCAN": 0.83}, "part_of_each_relaxation_energy_from_ions_beyond_the_cell_eV": 0.33, "states": [{"charge": 0, "net_spin_μB": 1, "structure_in_HSE06": "One Na lies between the sites, with 6 O at 2.19 to 2.42 Å and 1 Si at 2.77 Å. Those two atoms are 2.89 Å apart.", "relaxation_energy_eV": {"HSE06": 2.19, "DD-r²SCAN": 2.47, "HISS": 2.39, "r²SCAN": 2.13}, "phonon_energy_meV": {"HSE06": 30, "DD-r²SCAN": 33, "HISS": 32, "r²SCAN": 30}, "Huang_Rhys_factor": {"HSE06": 65.0, "DD-r²SCAN": 67.0, "HISS": 67.0, "r²SCAN": 63.0}}, {"charge": -1, "net_spin_μB": 0, "structure_in_HSE06": "One O lies between the sites, with 2 Si at 1.62 to 1.85 Å and 1 Na at 2.37 Å. One Sn lies 0.90 Å from a 4-fold site of Si, with 3 O at 2.02 to 2.12 Å. One Na lies between the sites, with 6 O at 2.17 to 2.51 Å and 1 Si at 2.77 Å. A 2-fold site of O is empty, 1.58 Å from the O, 1.21 Å from the Sn and 2.79 Å from the Na. Of the host's other atoms, these have drawn together: Si–Si from 3.06 to 2.50 Å.", "relaxation_energy_eV": {"HSE06": 1.61, "DD-r²SCAN": 1.63, "HISS": 1.67, "r²SCAN": 1.45}, "phonon_energy_meV": {"HSE06": 40, "DD-r²SCAN": 41, "HISS": 41, "r²SCAN": 38}, "Huang_Rhys_factor": {"HSE06": 35.0, "DD-r²SCAN": 34.0, "HISS": 36.0, "r²SCAN": 33.0}}], "electron_capture": {"reaction": "Sn_Si–Na_i(0) + e⁻ → Sn_Si–Na_i(-1)", "centre": "neutral", "energy_released_eV": {"HSE06": 2.88, "DD-r²SCAN": 3.7, "HISS": 3.19, "r²SCAN": 2.47}, "Marcus's_barrier_eV": {"HSE06": 0.13, "DD-r²SCAN": 0.33, "HISS": 0.17, "r²SCAN": 0.06}, "emitted_light_eV": {"HSE06": 1.27, "DD-r²SCAN": 2.07, "HISS": 1.52, "r²SCAN": 1.02}, "its_width_at_0_K_eV": {"HSE06": 0.56, "DD-r²SCAN": 0.57, "HISS": 0.57, "r²SCAN": 0.55}, "absorbed_light_that_frees_the_carrier_eV": {"HSE06": 5.07, "DD-r²SCAN": 6.17, "HISS": 5.58, "r²SCAN": 4.6}, "doubts_on_the_cross_section": "With the coupling at Sn_Si–Na_i(0) instead, HSE06 gives 1.1e-18 cm².", "direct_multiphonon_cross_section_at_300_K_cm²": {"HSE06": 2.3e-17, "DD-r²SCAN": 1.2e-21, "HISS": 1.8e-18, "r²SCAN": 2.8e-16}, "its_range_among_the_hybrids_in_decades": 4.3, "in_HSE06": {"coupling_eV_per_u½Å": 0.045, "coupling_taken_at": "Sn_Si–Na_i(-1)", "Sommerfeld_factor_at_300_K": 1.0, "coefficient_at_300_K_cm³_per_s": 3.8e-10, "cross_section_cm²": {"150 K": 1.7e-17, "450 K": 4e-17}, "its_activation_energy_near_300_K_eV": 0.03}}, "hole_capture": {"reaction": "Sn_Si–Na_i(-1) + h⁺ → Sn_Si–Na_i(0)", "centre": "attractive", "energy_released_eV": {"HSE06": 4.94, "DD-r²SCAN": 6.88, "HISS": 5.78, "r²SCAN": 4.14}, "barrier_on_the_curves_eV": {"HSE06": "over 2.5", "DD-r²SCAN": "over 2.5", "HISS": "over 2.5"}, "Marcus's_barrier_eV": {"HSE06": 1.22, "DD-r²SCAN": "over 2.5", "HISS": 1.73, "r²SCAN": 0.77}, "emitted_light_eV": {"HSE06": 2.75, "DD-r²SCAN": 4.41, "HISS": 3.39, "r²SCAN": 2.0}, "its_width_at_0_K_eV": {"HSE06": 0.54, "DD-r²SCAN": 0.55, "HISS": 0.55, "r²SCAN": 0.54}, "absorbed_light_that_frees_the_carrier_eV": {"HSE06": 6.55, "DD-r²SCAN": 8.51, "HISS": 7.46, "r²SCAN": 5.59}, "doubts_on_the_cross_section": "An attractive centre often captures much faster through its hydrogen-like states.", "direct_multiphonon_cross_section_at_300_K_cm²": {"HSE06": "under 1e-24", "DD-r²SCAN": "under 1e-24", "HISS": "under 1e-24", "r²SCAN": 1.8e-20}, "in_HSE06": {"coupling_eV_per_u½Å": 0.018, "coupling_taken_at": "Sn_Si–Na_i(0)", "Sommerfeld_factor_at_300_K": 63.0}}, "agreement_between_methods": {"the_level_lies": {"in the gap's upper half": "HSE06, DD-r²SCAN, HISS and r²SCAN"}, "the_lower_barrier_on_the_curves_is": {"the electron's": "HSE06, DD-r²SCAN, HISS and r²SCAN"}, "the_electron's_capture_is": {"inverted": "HSE06, DD-r²SCAN, HISS and r²SCAN"}, "the_hole's_capture_is": {"inverted": "HSE06, DD-r²SCAN, HISS and r²SCAN"}, "range_of_λ_among_the_hybrids_as_percent_of_its_mean": 8}, "atoms_in_HSE06": {"orbital_that_takes_the_carrier": "By Löwdin's projections at x = 0.5 and one k-point, which can make like atoms differ, it has 55% on Sn1 (mostly s), 14% on O4 (mostly p) and 13% on O1 (mostly p), and 0% on the half of the atoms that is furthest from the defect.", "bonds_and_near_distances_that_change_most_Å_from_0_to_-1": ["Si2–O4 2.982 → 1.852", "O4–Sn1 2.051 → 2.648", "Si2–Si1 2.895 → 2.497", "Si2–O6 1.611 → 1.707", "O2–Sn1 2.031 → 2.121", "O5–Na1 2.422 → 2.509"], "columns": "atom | place at x = 0, in Å from the defect's middle | move to x = 1, in Å | moments at x = 0 and 1, in μB | Bader charges likewise", "nearest_atoms": ["Sn1 | -0.75 -1.02 0.70 | 0.02 -0.20 -0.16 | 0.50 0.00 | 2.00 1.49", "Na1 | 0.75 1.02 -0.70 | 0.06 0.02 0.07 | 0.00 0.00 | 0.88 0.88", "O1 | -1.46 -0.87 2.55 | 0.03 -0.06 -0.14 | 0.16 0.00 | -1.48 -1.55", "O2 | 1.06 -0.26 1.24 | 0.02 -0.04 -0.07 | 0.02 0.00 | -1.55 -1.57", "O3 | -1.30 0.84 0.07 | 0.03 -0.07 -0.08 | 0.02 0.00 | -1.55 -1.58", "O4 | 0.11 -1.27 -1.15 | 0.67 0.17 -0.49 | 0.16 0.00 | -1.51 -1.66", "O5 | -0.84 2.23 -2.07 | 0.01 0.03 -0.02 | 0.00 0.00 | -1.68 -1.69", "Si1 | 0.88 -2.64 -1.40 | 0.21 -0.04 -0.11 | 0.02 0.00 | 3.33 3.31", "Si2 | 2.32 -0.78 -3.08 | -0.17 -0.09 0.23 | 0.00 0.00 | 3.35 3.34", "O6 | 2.00 -2.25 -2.51 | 0.26 -0.31 -0.13 | 0.01 0.00 | -1.67 -1.66"]}, "curves_in_HSE06": {"columns": "x | Q in u½Å | the cell's energy in eV above its own minimum, of Sn_Si–Na_i(0) | of Sn_Si–Na_i(-1). Brackets mark a point that the curve leaves out, as one charge's electrons are changing their state there or before it, and a dash one that wasn't obtained.", "points": ["-0.72 | -4.31 | 2.598 | 5.434", "-0.54 | -3.24 | 1.412 | 3.980", "-0.37 | -2.21 | 0.623 | 2.842", "-0.20 | -1.20 | 0.172 | 1.985", "0.00 | 0.00 | 0.000 | 1.273", "0.12 | 0.75 | 0.057 | 0.969", "0.25 | 1.51 | 0.211 | 0.748", "0.38 | 2.26 | 0.436 | 0.583", "0.50 | 3.01 | 0.703 | 0.447", "0.62 | 3.77 | 0.989 | 0.318", "0.75 | 4.52 | 1.272 | 0.185", "0.88 | 5.27 | 1.551 | 0.062", "1.00 | 6.02 | 1.863 | 0.000", "1.20 | 7.25 | 2.770 | 0.387", "1.24 | 7.49 | 3.090 | 0.618", "1.33 | 8.02 | 4.115 | 1.465", "1.40 | 8.46 | 5.473 | 2.689"]}, "host_crystal": {"primitive_cell_Å": ["4.9192 0.0000 0.0000", "-2.4596 4.2602 0.0000", "0.0000 0.0000 5.4160"], "supercell_matrix": [[-2, 1, 0], [-2, -3, 0], [2, 1, 2]], "nearest_image_Å": 13, "means_over_directions_in_r²SCAN": {"optical_permittivity": 2.4, "static_permittivity": 4.5, "mean_longitudinal_optical_phonon_meV": 124}, "masses_of_one_band_and_valley_in_HSE06": {"electron": {"density_of_states": 0.49, "harmonic_mean": 0.49}, "hole": {"density_of_states": 4.2, "harmonic_mean": 3.0}}}, "notes_on_the_results": {"notes_with_values_in_HSE06_unless_they_name_another_method": ["In HSE06 the bound on the hole's barrier holds only on this straight line. Two parabolas with the mean relaxation energy would cross at under half that height, so a bent path may be far lower.", "In HSE06, DD-r²SCAN, HISS and r²SCAN an atom moves by over 0.6 Å, so one straight vibration describes the change only roughly.", "A level that involves a strongly relaxed state can depend on the cell. "]}, "run_times": ["HSE06 relaxation and search for lower electronic states in our DFT code, 3 runs (145 atoms): 18 to 25 s each on one H100.", "HSE06 in our DFT code: both charges' relaxations, the points of both curves, and the searches for lower electronic states (145 atoms): 154 s on one H100.", "HSE06 relaxation of the perfect supercell, and band edges in the primitive cell, in our DFT code (144 atoms): 15 s on one H200.", "HSE06 electron–phonon couplings with the band edges in our DFT code (145 atoms): 105 s on one H100.", "DD-r²SCAN in our DFT code: both charges' relaxations, the points of both curves, and the searches for lower electronic states (145 atoms): 212 s on one H100.", "DD-r²SCAN relaxation of the perfect supercell, and band edges in the primitive cell, in our DFT code (144 atoms): 14 s on one H200.", "HISS in our DFT code: both charges' relaxations, the points of both curves, and the searches for lower electronic states (145 atoms): 203 s on one H100.", "HISS relaxation of the perfect supercell, and band edges in the primitive cell, in our DFT code (144 atoms): 24 s on one H200.", "r²SCAN in our DFT code: both charges' relaxations, the points of both curves, and the searches for lower electronic states (145 atoms): 684 s on 32 vCPUs (Intel Xeon 6975P-C).", "r²SCAN relaxation of the perfect supercell, and band edges in the primitive cell, in our DFT code (144 atoms): 10 s on 32 vCPUs (AMD EPYC)."]}